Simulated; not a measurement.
{"formula": "Na2Ti3O7", "space_group": "P2_1/m", "property": "an insulator's quasiparticle gap, as photoemission measures it", "method": {"name": "G₀W₀, starting from the crystal as relaxed in r²SCAN", "program": "dft", "settings": {"start": "r²SCAN"}, "as_run": ["G₀W₀ from r²SCAN, by the DFT code, on the structure that r²SCAN relaxed in the DFT code, with the screening's full dependence on frequency and without spin–orbit coupling or phonons."], "by_quantity": ["band gap, least direct gap: G₀W₀ from r²SCAN"], "in_general": "One step of many-body perturbation theory corrects a starting functional's band edges for screened exchange and correlation. Excitons, phonons and spin–orbit coupling, which usually lower absorption edges, are left out. Started from r²SCAN it averaged 0.1 eV above 24 simple solids' measured gaps, and started from HSE06 0.3, scattering by 0.2. Those tests extrapolated the basis, where this calculation takes the DFT code's correction for it, and their errors needn't hold where compact d or f levels form a band edge. The DFT code calculates the quasiparticle levels. Our own scripts extrapolate them in k-points, apply the DFT code's correction for the incomplete basis, interpolate the corrections onto the crystal's denser bands, and for heavy atoms may estimate spin–orbit coupling from its effect in r²SCAN."}, "notes": ["G₀W₀ from r²SCAN, by the DFT code, on the structure that r²SCAN relaxed in the DFT code, with the screening's full dependence on frequency and without spin–orbit coupling or phonons."], "caution": "Some of these results are doubtful; see the notes after them.", "structure": {"cell": {"a": 8.551, "b": 3.784, "c": 9.137, "beta": 101.72}, "sites": [["Na", "2e", -0.0015, 0.25, 0.1585], ["Na", "2e", 0.1811, 0.25, 0.5854], ["Ti", "2e", 0.5313, 0.25, 0.2802], ["Ti", "2e", 0.6473, 0.25, 0.985], ["Ti", "2e", 0.7496, 0.25, 0.6763], ["O", "2e", 0.3034, 0.25, 0.3171], ["O", "2e", 0.415, 0.25, 0.0436], ["O", "2e", 0.5153, 0.25, 0.7535], ["O", "2e", 0.6497, 0.25, 0.4626], ["O", "2e", 0.7189, 0.25, 0.1876], ["O", "2e", 0.8255, 0.25, 0.9087], ["O", "2e", 0.9445, 0.25, 0.6532]], "relaxed_in": "r²SCAN", "starting_structure": "a measured one from the Crystallography Open Database"}, "values": {"band_gap_by_G₀W₀_from_r²SCAN_in_eV": 5.09, "least_direct_gap_by_G₀W₀_from_r²SCAN_in_eV": 5.11, "excess_of_the_least_direct_gap_over_the_band_gap_by_G₀W₀_from_r²SCAN_in_eV": 0.03}, "notes_on_the_results": {"notes": ["Band gap by G₀W₀: 5.09 eV, indirect, from Γ to the zone-boundary point k = (0, 0, 0.5). The least direct gap is 5.11 eV, at Γ. Other k-points, in another valley or along a flat band, lie so near an edge in energy that whether the gap is direct is too close to tell. Taken at face value, the valence band is about as high at a point near k = (0.4, 0.42, −0.23) as at Γ, and the conduction band is 0.01 eV higher at the zone-boundary point k = (0.5, 0, −0.5) than at the zone-boundary point k = (0, 0, 0.5). Here k is in the reciprocal axes of the conventional cell.", "In r²SCAN, G₀W₀'s two edge states lie 3.57 eV apart. With bare exact exchange in place of r²SCAN's exchange and correlation they would lie 16.0 eV apart, so screening takes back 11.0 eV. The quasiparticles' weights Z are 0.74 at the top and 0.74 at the bottom.", "Convergence: 48 k-points, with the screening and the empty bands cut off at 100 eV, give an unconverged 5.17 eV between the final edge states. Extrapolating the mesh, from 18 and 48 points, changes that by 0.00 eV. The DFT code's own correction for the incomplete basis, taken from two further runs on that finer mesh, one without it and one with it and with the program's own choice of bands and screening cutoff, changes those states' separation by −0.08 eV. The numerical error is about ±0.25 eV, mostly from the basis. That error's share from the basis isn't measured for this crystal, but is taken as 40% of the correction, and at least 0.25 eV.", "The compact d levels of Ti converge very slowly with the basis in GW, so where they form a band edge, the gap rests on the DFT code's correction for that basis, and may be off by a few tenths of an eV. But its accuracy isn't established for Ti, where the error may be larger."], "on_the_method": {"caveats": ["The compact d levels of Ti converge very slowly with the basis in GW, so where they form a band edge, the gap rests on the DFT code's correction for that basis, and may be off by a few tenths of an eV. But its accuracy isn't established for Ti, where the error may be larger.", "The numerical error is about ±0.25 eV, mostly from the basis. That error's share from the basis isn't measured for this crystal, but is taken as 40% of the correction, and at least 0.25 eV."], "uncertainty_of_the_calculation": {"band gap": "0.25 eV"}}}, "run_times": {"this_calculation": ["G₀W₀@r²SCAN quasiparticle energies with their ground state, 2 runs (24 atoms, 753 bands, 100 eV screening cutoff): 6.2 min (12 k-points) and 6.3 min (18 k-points) on 16 vCPUs (AMD EPYC).", "G₀W₀@r²SCAN quasiparticle energies with their ground state (24 atoms, 48 k-points, 753 bands, 100 eV screening cutoff): 21 min on 60 vCPUs (AMD EPYC).", "r²SCAN single point with band energies, 2 runs (24 atoms, 36 k-points): 9 s (bands at 9 k-points) and 19 s (bands at 14 k-points) on 4 vCPUs.", "G₀W₀@r²SCAN quasiparticle energies without the basis correction, with their ground state (24 atoms, 48 k-points, 753 bands, 100 eV screening cutoff): 5.9 min on 16 vCPUs (Intel Xeon).", "G₀W₀@r²SCAN quasiparticle energies with the basis correction, with their ground state (24 atoms, 48 k-points, 533 bands, 100 eV screening cutoff): 5.8 min on 16 vCPUs (Intel Xeon).", "Together these used 28 vCPU-hours."]}}